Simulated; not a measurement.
{"step": "SiClI2* → SiClI* + I*", "face": "Mo₃Si(110)", "about": "Part of a network of reactions for the thermal atomic layer deposition of Mo3Si on itself. The slab was cut from the crystal at rev-vdW-DF2's lattice (a = 4.891 Å), and is 6.7 Å thick, with its lowest 44% of atoms held and Si outermost. In rev-vdW-DF2 it had the lowest surface energy of 15 endings of 5 low-index faces that aren't polar, each in its smallest cell, at chemical potentials midway between those of the film's equilibria with its two neighbouring solids. In rev-vdW-DF2's tests of this slab with Cl, CO and an adatom, a finer k-mesh than the energies' moved an energy of adsorption by up to 0.008 eV (0.5%), a wider cell (where the site was the same) by 0.005 eV (0.3%), and more held layers by 0.05 eV (3.1%), where the percentages are of those energies' mean size.", "method": "Plane-wave PAW DFT in our DFT code. rev-vdW-DF2 made the structures and vibrations, from starts that learned potentials proposed, and r²SCAN+rVV10, optB88-vdW and RPBE are single points on those structures. optB88-vdW is close kin to rev-vdW-DF2, so their agreement shows little, and RPBE has no dispersion, so it binds large fragments too weakly. A star marks what is adsorbed. Each fragment is alone in its cell on a clean face, where a film that grows is crowded and rough. Energies are electronic, with no zero-point energy unless they say so. The slab is Mo48Si24, with its lowest 32 atoms held, in a cell of 1.35 nm² by 22.5 Å, with a dipole correction. Its k-mesh is 2×2 shifted for structures and 3×3 shifted for energies, which are extrapolated from a Gaussian smearing of 0.2 eV. Each energy had a search for lower electronic states. rev-vdW-DF2's also tested for a magnet, and the other methods have spin only where it found one. Wavenumbers are with the slab held still, so by the reduced mass the stretch of a bond to one of its atoms is too low, by up to about half where that atom is much the lighter. Reactants and products are each at their lowest found, and apart, from runs that aren't among those timed here. Atoms count as bonded within 1.22 times the sum of their covalent radii plus 0.1 Å, and hollows of different stacking aren't told apart.", "search": "The learned potential PET-MAD began 18 scans and 40 guesses with the bonds half made, and refined the lowest, which it also tried at 24 other places. Another learned potential climbed from 32 copies of the lowest tops. DFT tried 3 of the lowest paths, and a lower one may exist. Moves between sites and conformers are taken to be faster than the step. One calculator jumped between all these structures, which is the likely cause of any warning on its trajectory's energy.", "known_errors": ["Against 15 barriers of small molecules on Ru, Rh, Ir and NiAl, derived from measurements (three are those of functionals that match molecular beams, one of them RPBE), the mean absolute error was 0.41 eV (46% of the mean size) in rev-vdW-DF2, 0.50 (55%) in r²SCAN+rVV10, 0.35 (39%) in optB88-vdW and 0.16 (18%) in RPBE. On average rev-vdW-DF2 put the 7 from the gas 0.56 eV (77%) too low, the 5 splittings on the surface 0.29 eV (31%) too low and the 3 recombinations 0.28 eV (22%) too high. In rev-vdW-DF2, 29 differences between them of over 0.2 eV (0.87 on average) were 58% off, and 86% had the right sign. So rev-vdW-DF2 missed our pass mark (0.2 eV and 25%, with differences under 50% off and 85% right in sign). RPBE met it. Trends between faces are barely tested. No measured case had a halogen, a precursor or a large ligand, or was on Mo or a silicide.", "A random 162 steps were searched again on PET-MAD alone, about three times as hard and from another seed. In rev-vdW-DF2 its top was over 0.1 eV lower (about 14% of a typical barrier) in 24, and that much higher in 11. Only 10 of the lower ones were converged saddles that lead to the products, and those were at most 0.5 eV lower.", "As a test of the program alone, VASP made r²SCAN+rVV10 single points on the same structures for 1099 steps of smaller fragments without spin. Its barriers differed from our DFT code's by a mean 0.004 eV (0.6% of their mean size), and by at most 0.03."], "outcome": "The top is a saddle that was converged on DFT's forces, with a negative curvature along its mode. DFT relaxations from its two sides gave the structures before and after it. Those could stop at 0.05 eV/Å, so either may be a shelf and no true minimum.", "top_above_the_reactants_eV": {"rev-vdW-DF2": 0.19, "r²SCAN+rVV10": 0.2, "optB88-vdW": 0.2, "RPBE": 0.21, "range": "0.02 eV, 10% of their mean size (0.01 eV without RPBE)"}, "reaction_energy_eV": {"rev-vdW-DF2": 0.08, "r²SCAN+rVV10": 0.04, "optB88-vdW": 0.1, "RPBE": 0.02, "range": "0.08 eV, of values near zero (0.06 eV without RPBE)", "signs": "too near zero to tell"}, "rates": {"about": "By transition-state theory, at kT/h over the highest in free energy of the top and the two sides, with no tunnelling, diffusion or count of equivalent paths. Where two fragments meet, a constant is per site, and is to be multiplied by both coverages. The adsorbate's atoms vibrate harmonically on a rigid slab, with imaginary modes and those under 50 cm⁻¹ raised to that, which understates the entropy of what is loosely bound.", "°C": [200, 300, 400], "forward": {"rev-vdW-DF2_zero_point_change_to_the_top_eV": -0.01, "rev-vdW-DF2_prefactor_over_the_top_at_300_°C_per_s": "4.2e+12", "log10_rate_constant_per_s": {"rev-vdW-DF2": [10.7, 11.0, 11.3], "r²SCAN+rVV10": [10.6, 11.0, 11.2], "optB88-vdW": [10.6, 11.0, 11.2], "RPBE": [10.4, 10.8, 11.1], "range": [0.3, 0.2, 0.2], "range_without_RPBE": [0.1, 0.0, 0.1]}}, "backward": {"rev-vdW-DF2_zero_point_change_to_the_top_eV": -0.01, "rev-vdW-DF2_prefactor_over_the_top_at_300_°C_per_s": "2.4e+12", "log10_rate_constant_per_s": {"rev-vdW-DF2": [11.3, 11.5, 11.6], "r²SCAN+rVV10": [10.7, 11.0, 11.3], "optB88-vdW": [11.4, 11.6, 11.7], "RPBE": [10.4, 10.8, 11.0], "range": [1.0, 0.8, 0.7], "range_without_RPBE": [0.7, 0.6, 0.4]}}}, "in_rev-vdW-DF2": {"apart": {"SiClI2*": "Si to 1 Mo; I to 1 Mo (×2)", "SiClI*": "Si to 1 Mo and 1 Si; I to 1 Mo", "I*": "I to 1 Mo and 1 Si"}, "along_the_path": {"before": {"eV_against_the_top_on_the_structures_mesh": -0.19, "parting_Si2–I4_Å": 2.68, "bonded": "Si to 1 Mo; I to 1 Mo (×2)"}, "top": {"eV_against_the_top_on_the_structures_mesh": 0.0, "parting_Si2–I4_Å": 3.36, "bonded": "Si to 1 Mo and 1 Si; I to 1 Mo; I to 1 Mo and 1 Si"}, "after": {"eV_against_the_top_on_the_structures_mesh": -0.04, "parting_Si2–I4_Å": 3.8, "bonded": "Si to 1 Mo and 1 Si; I to 1 Mo; I to 1 Mo and 1 Si"}}, "at_the_top": {"bonds_to_the_slab_Å": {"Si2–Mo(s)": [2.42], "Si2–Si(s)": [2.7], "I3–Mo(s)": [2.95], "I4–Mo(s)": [2.91], "I4–Si(s)": [3.02]}, "own_bonds_Å": {"Cl1–Si2": 2.08, "Si2–I3": 2.59}, "bader_charge_e": -0.44, "bader_charges_e": {"Cl1": -0.72, "Si2": 1.01, "I3": -0.35, "I4": -0.38}, "work_function_eV": {"clean": 4.7, "with_it": 4.89}, "d_band_centre_of_the_bonded_atoms_when_clean_eV": -0.28, "largest_move_of_a_slab_atom_Å": 0.15, "wavenumbers_cm-1": "64i 29 42 43 60 83 91 101 107 168 315 515", "structure_Å": "Cl1 0.00 0.00 3.47; Si2 -0.78 -0.94 1.79; I3 -3.22 -1.47 2.48; I4 0.01 -4.16 2.32; Mo(s) -0.12 -1.12 -0.53; Si(s) -1.72 0.88 0.02; Mo(s) -3.27 -1.37 -0.47; Mo(s) 0.71 -4.18 -0.50; Si(s) -1.63 -3.30 -0.05"}}, "run_times": ["a search for a fragment's poses with the learned potential PET-MAD (76 atoms): 474 s on 16 vCPUs (AMD EPYC).", "a search for a step's saddles with the learned potential PET-MAD (76 atoms): 460 s on 16 vCPUs (AMD EPYC).", "rev-vdW-DF2 search for a saddle and its ends in our DFT code, with the learned potential PET-MAD choosing the steps, 2 runs (76 atoms): 359 to 686 s each on 16 vCPUs (AMD EPYC).", "rev-vdW-DF2 relaxation of a slab in our DFT code (72 atoms): 31 s on 16 vCPUs (AMD EPYC).", "rev-vdW-DF2 single point on a slab in our DFT code, with a search for lower electronic states, 3 runs (72 to 76 atoms): 19 to 427 s each on 16 vCPUs (AMD EPYC).", "r²SCAN+rVV10 single point on a slab in our DFT code, with a search for lower electronic states, 2 runs (72 to 76 atoms): 95 to 165 s each on 16 vCPUs (AMD EPYC).", "optB88-vdW single point on a slab in our DFT code, with a search for lower electronic states, 2 runs (72 to 76 atoms): 30 to 58 s each on 16 vCPUs (AMD EPYC).", "RPBE single point on a slab in our DFT code, with a search for lower electronic states, 2 runs (72 to 76 atoms): 39 to 59 s each on 16 vCPUs (AMD EPYC).", "searches for saddles and their ends with a learned potential, and not DFT (76 atoms): 15 s on one shared H100.", "rev-vdW-DF2 force constants of an adsorbate by finite differences in our DFT code (76 atoms): 526 s on 16 vCPUs (AMD EPYC)."]}